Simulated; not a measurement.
{"formula": "BaIn2CrF8", "space_group": "P-1", "property": "magnetic ground state among collinear orders", "method": {"name": "r²SCAN+U (U = 1 eV on Cr)", "program": "dft", "known_error": "On oxides and halides with a U in our tests, it told rightly whether a magnet has a net moment or is an antiferromagnet in 158 of 184, missed measured ordered moments by 0.3 μB on average, and gave an order to 10 of 11 that really have none. Its competing phases and elements may have used any of our builds. Put on one zero, their energies agreed within 0.13 meV per atom in nine of ten, but about one magnetic run in fifty ended in another state."}, "notes": ["The moments are spins alone, and a site's is that within a sphere whose radius is about 0.4 of its atom's shortest bond.", "In our tests on five chlorides and bromides, the gap in r²SCAN with a U was up to 1.5 eV too narrow. We have tested no fluoride, whose gap may be several eV too narrow."], "caution": "Some of these results are doubtful; see the notes after them.", "structure": {"cell": {"a": 6.334, "b": 4.317, "c": 7.589, "alpha": 80.39, "beta": 77.21, "gamma": 74.98}, "sites": [["Ba", "1a", 0, 0, 0], ["In", "2i", 0.4315, 0.4305, 0.6804], ["Cr", "1b", 0, 0, 0.5], ["F", "2i", 0.0678, 0.6041, 0.6665], ["F", "2i", 0.2221, 0.836, 0.2864], ["F", "2i", 0.3468, -0.0366, 0.7217], ["F", "2i", 0.2861, 0.4117, 0.9516]], "relaxed_in": "r²SCAN+U (U = 1 eV on Cr)", "starting_structure": "a calculated one from the Alexandria database"}, "values": {"magnetic_order": "ferromagnetic", "kind_of_order_is_decided_in_this_method": false, "net_moment_μB_per_formula_unit": 4.0, "magnetisation_T": 0.24, "site_moments_μB": {"Cr": 3.04}, "list_of_orders": [{"order": "spins opposed in none of the Cr–Cr pairs at 4.32 Å, all at 6.33 Å and all at 7.59 Å", "energy_meV_per_magnetic_atom": 0.0}, {"order": "spins opposed in none of the Cr–Cr pairs at 4.32 Å, all at 6.33 Å and none at 7.59 Å", "energy_meV_per_magnetic_atom": 0.0}, {"order": "spins opposed in none of the Cr–Cr pairs at 4.32 Å, none at 6.33 Å and all at 7.59 Å", "energy_meV_per_magnetic_atom": 0.0}, {"order": "parallel spins", "energy_meV_per_magnetic_atom": 0}, {"order": "spins opposed in all of the Cr–Cr pairs at 4.32 Å, none at 6.33 Å and none at 7.59 Å", "energy_meV_per_magnetic_atom": 0.5}]}, "ground_state": {"method": "r²SCAN+U", "program": "dft", "energy_above_hull_meV_per_atom": 82}, "notes_on_the_results": {"notes": ["By their coarse meshes of k-points, the list's energies can be several meV off.", "The lowest orders that were compared lie within 1 meV per magnetic atom of each other, so in this method the crystal would order only below about 10 K, if at all, unless other pairs of spins couple more strongly.", "The crystal's relaxation moved far from the starting structure.", "The magnetic order is undecided, since the lowest states are too close to rank with confidence. One of them has opposed spins and no net moment, and the values are for another.", "This is the lowest state found from 12 collinear starts. The list's distances and energies, per Cr, are from rougher runs with fewer k-points, on the structure relaxed from parallel spins. With the full k-points, and relaxed only where that promised a gain, the best other state lies within 0.1 meV per Cr of it. The gap depends on the order: in r²SCAN+U and on the same k-points, another state, with opposed spins and no net moment, has a gap that is 0.05 eV wider. The list leaves out further states, from +0.5 up.", "The electrons with a U may settle in several states, and this is the lowest that a search found in this cell."]}}